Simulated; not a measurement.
{"formula": "MoN2", "space_group": "P-6m2", "property": "large polarons", "method": {"name": "r²SCAN, by Fröhlich's model and Feynman's solution of it, from the band masses, the Born charges and the vibrations at Γ", "program": "dft", "known_error": "In our tests on six simple semiconductors and halides, the electrons' coupling lay within 20% of the value that follows from measurements in five (listed by Devreese, arXiv:cond-mat/0004497) and was half of it in CuCl (whose measured phonon we took from memory), and holes, edges of d or f bands and compounds of Pb, Bi or Po weren't tested."}, "notes": ["Masses are in electron masses, at the polar phonons' energy from each band edge, and α is the Fröhlich coupling. The model leaves out short-range forces, which can trap a carrier whatever its α."], "caution": "Some of these results are doubtful; see the notes after them.", "values": {"electron_frohlich_coupling": 0.001, "electron_polaron_binding_meV": 0.12, "electron_polaron_mass_m_e": 0.62, "hole_frohlich_coupling": 0.001, "hole_polaron_binding_meV": 0.079, "hole_polaron_mass_m_e": 0.43, "mean_longitudinal_polar_phonon_meV": 93}, "structure": {"cell": {"a": 2.906, "c": 3.876}, "sites": [["Mo", "1a", 0, 0, 0], ["N", "2h", "1/3", "2/3", 0.3205]], "relaxed_in": "r²SCAN", "starting_structure": "a calculated one from the Open Quantum Materials Database"}, "ground_state": {"method": "r²SCAN", "program": "dft", "energy_above_hull_meV_per_atom": 41, "magnetic_order": "none"}, "notes_on_the_results": {"notes": ["ε∞ is 14.88 and ε₀ is 14.9, and 1/ε∞ − 1/ε₀, as a mean over directions, is 0.000114. The longitudinal polar modes that screen most lie at about 95 meV.", "Electrons, at K: the conductivity mass is 0.62, and α uses ⟨√m⟩² = 0.68. Summed over the polar modes, α is 0.00, and with a mean phonon of 94 meV the length √(ħ/2mω) is 7.8 Å. The polaron is bound by 0.12 meV, and its mass is 0.62. By direction and band, the masses run from about 0.47 to 1.8 or more, so one mass stands for them only roughly. Another valley at Γ, 0.15 eV further from the gap, is left out.", "Holes, at H: the conductivity mass is 0.43, and α uses ⟨√m⟩² = 0.44. Summed over the polar modes, α is 0.00, and with a mean phonon of 93 meV the length √(ħ/2mω) is 9.6 Å. The polaron is bound by 0.079 meV, and its mass is 0.43. With the band's anisotropy, the coupling is taken to add to the polaron's mass as α = 0.00 would in a round band.", "With so narrow a calculated gap, ε∞ and a light band's mass can be far off, and the polarons' values with them.", "The remaining notes are on the crystal's structure and ground state.", "Another structure of this formula, one built by analogy in space group P6_3/mmc, lies 10 meV per atom below the crystal.", "At its size, the gap in r²SCAN is typically 20 to 40% too narrow, by our tests, and can be under half the real one."]}, "run_times": {"this_property": ["r²SCAN DFPT Γ-point phonons, permittivity and Born charges with their ground state (3 atoms, 968 k-points, further k-points of its own for the field's response): 10 s on 4 vCPUs (Intel Xeon 6975P-C).", "r²SCAN single point with band energies, 7 runs (3 atoms, 384 k-points): from 3 s (bands at 3 k-points) to 4 s (bands at 1 k-point) on 4 vCPUs (AMD EPYC), summing to 27 s.", "Together these used 2.5 vCPU-minutes."]}}